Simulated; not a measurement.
{"subject": "A step of wet etching: the Si–N bond of Si(OH)₃–N(CH₃)₂, attacked in water by water, helped by H₃PO₄, with 3 further water molecules", "context": "The cluster is a free molecule that stands for one site of SiCN, with no lattice to hold it. The etchant is met in hot phosphoric acid. Clusters and etchants are crossed systematically, so this needn't be a workable etch, and one step's rate isn't a film's etch rate.", "cluster_smiles": "C[N:2](C)[Si:1](O)(O)O", "etchant_smiles": "[OH2:3].OP(O)(O)=O", "numbered_atoms": "1 is the centre, 2 leaves it, and 3 or an atom like it attacks. Protons on N, O, S and halogens are free to move, so the names are of the starting forms.", "total_charge": 0, "method": {"search": "A learned potential (OrbMol-v2), with a correction for the solvent that we fitted to DFT, searched at random for the complexes, intermediates and saddles, with protons passing directly or by way of the other molecules. It kept only paths on which the named etchant breaks the named bond, though a water may bind the centre too, and which leave the cluster's other bonds whole. So an attack by another of the molecules, on another bond or on a capping group may be faster. Most of that search ran on a quicker network that we taught to copy the potential, which then refined the lowest. All structures are closed shells, so no path by way of radicals, or of the solid's own electrons and holes, was searched.", "structures_and_vibrations": "B3LYP-D4 in PySCF, in a C-PCM continuum of water with SMD's radii (but at least 2 Å for metals), then converged the lowest candidates, followed each saddle downhill to both its ends by relaxations in short steps, and gave the vibrations, by differences of its forces. Its basis is def2-SVP on H to F, and def2-TZVP on heavier atoms without the main groups' f functions, with diffuse functions on N, chalcogens and halogens. Every structure, vibration and energy here is from DFT or beyond. ", "energies": "Final energies are single points by PySCF, in the def2-TZVPD basis with density fitting, in SMD's continuum of water at 25 °C, with SMD18's radii for Br and I and at least 2 Å for each metal. Elements past Kr have def2's scalar-relativistic core potentials, and there is no other relativity, no spin–orbit coupling and no counterpoise correction. The second continuum is C-PCM, with 1.2 times the van der Waals radii (1.32 Å for H, and at least 2.4 Å for metals) and no surface tensions. The values in a vacuum are on the same structures. There most ions with two or more negative charges don't bind their last electrons, which only the basis holds in. CCSD(T) is a composite estimate of its basis limit in a vacuum, with ωB97M-V's solvation energy added: Hartree–Fock in quadruple zeta, MP2's correlation extrapolated from triple and quadruple zeta (both by PySCF), and Psi4's DLPNO-CCSD(T) less its local MP2 in triple zeta, with its normal cut-offs, but for a tight one on pairs and looser ones on triples. The bases are jun-cc-pV(n+d)Z for H, B to F and Al to Cl, cc-pwCVnZ for the d block, and aug-cc-pwCVnZ less its highest diffuse shell for the heavier p block, with core potentials from Cu on. The d block's outer cores and the heavier p block's d shells are correlated, and other cores are frozen. On 14 small reactions of ours, the local approximation was 0.014 eV (0.6% of their mean size) from canonical CCSD(T) on average, and at most 0.04 eV (3%), and bound every complex a little too weakly.", "charges_and_bond_orders": "Charges, Wiberg's bond orders (both in intrinsic atomic orbitals) and frontier levels are ωB97M-V's in SMD. Atoms are numbered by their lines in that point's own structure, and angles are in degrees.", "free_energies": "A free energy adds to each method's energy the zero-point and thermal terms of a rigid rotor and harmonic oscillator, with Grimme's free-rotor entropy for soft modes, at 1 mol/L. Each state is the lowest arrangement that was found for it, with no symmetry number or entropy of conformers, so values are for one bond. Changes of conformer and of hydrogen bonds, the moves of protons away from an intermediate's centre or within the reactants' and products' complexes, and a metal's uptake of water are all taken to be fast.", "barriers_and_rates": "The barrier is the largest rise in free energy along the path, from the separate reactants, their complex, or any intermediate that is reached before that rise's top. B3LYP-D4, with estimated thermal terms, judges which minima off the path are so reached. But where such a minimum seemed deep enough to raise the barrier, and its way in lay within about 30 kJ/mol of that top, ωB97M-V at 25 °C settles it for all methods. Every method's barrier is along the path that is lowest by ωB97M-V, which needn't be its own lowest. Rates are Eyring's, with no tunnelling or recrossing. The continuum is that of pure water at 25 °C at every temperature, which is a rough stand-in for a hot or concentrated bath, and its own entropy is counted in the energy. Bringing molecules together costs a gas's entropy here, so a barrier from the separate reactants probably grows too fast with temperature, by roughly 15 kJ/mol in 100 K, and these rates give no reliable activation energy."}, "known_errors": "These calculations missed their check against measurements, in every method. On 31 measured rates of molecules in water, ωB97M-V's barriers are 13 kJ/mol (17%) off on average, which is over a hundredfold in rate. It orders 49 of 53 clearly different pairs of molecules' rates rightly, but its differences are about as far off as the measured ones are large. Against 19 etch rates of Si, Ge and their compounds, each taken as one site's barrier, it's 27 kJ/mol (30%) off, and orders only 16 of 21 clear pairs rightly, so it doesn't predict selectivities. Its 22 activation energies are 30 kJ/mol (51%) too low on average. No molecule tested an oxidation, fluoride's attack on Si, or any bond of Si or Ge but Si–O, and nothing tested HfO₂, ZrO₂, a low-k film or any III–V compound but AlN. For Si–N bonds, ωB97M-V's barriers are 38 kJ/mol (40%) too low on average against six etch rates of silicon nitride, and they wrongly make it faster than silica in dilute HF. Water's own path also runs in such a bath, so a barrier above water's doesn't mean that this etchant slows the step. In our own tests, three new searches in place of the one, with an earlier and less thorough way of following them up, moved 102 barriers by 4 kJ/mol (6%) on average, 13 of them by over 10, and by at most 26. Converging and vibrating the structures again in a triple-zeta basis on every atom moved 21 smaller cases' barriers by 1.2 kJ/mol (1.4%) on average, and by at most 4. The forces leave out the grid's response. Adding it, on a finer grid, moved 34 structures' free energies by 0.3 kJ/mol on average (0.4% of a typical barrier), and by at most 3.", "separate_reactants": {"about": "The zero of every level is the cluster alone at 1 mol/L, and the etchant together with its waters at 1 mol/L, each in the continuum.", "cluster": {"centre": "Si4", "centre's_charge": 1.89, "centre's_neighbours": [{"atoms": "Si4–N2", "group": "N(C)(C), which leaves", "length_ang": 1.695, "bond_order": 0.79, "charge": -0.72, "hydrogen_bonds_accepted": 0}, {"atoms": "Si4–O5", "group": "OH", "length_ang": 1.651, "bond_order": 0.72, "charge": -0.92, "hydrogen_bonds_accepted": 0, "angle_from_the_leaving_atom": 117}, {"atoms": "Si4–O6", "group": "OH", "length_ang": 1.644, "bond_order": 0.74, "charge": -0.92, "hydrogen_bonds_accepted": 0, "angle_from_the_leaving_atom": 107}, {"atoms": "Si4–O7", "group": "OH", "length_ang": 1.646, "bond_order": 0.74, "charge": -0.91, "hydrogen_bonds_accepted": 0, "angle_from_the_leaving_atom": 110}], "highest_filled_eV": -8.751, "lowest_empty_eV": 0.744}, "etchant_with_its_waters": {"molecules": "H₃PO₄ + 4 H₂O", "highest_filled_eV": -11.133}}, "mechanism": "associative: the centre takes a new group, and the bond breaks afterwards", "lowest_path_found": [{"point": "the reactants' complex", "molecules": "SiC₂H₁₀NO₃⁺ + H₂PO₄⁻ + 4 H₂O", "free_energy_at_25_C_kJ_per_mol": {"ωB97M-V": -22.3, "PBE0-D3(BJ)": -29.2, "r²SCAN-D4": -33.9, "LC-ωPBE-D3(BJ)": -24.0, "ωB97M-V in C-PCM": -21.8}, "energy_without_thermal_terms_by_ωB97M-V_kJ_per_mol": -98.1, "centre": "Si4", "centre's_charge": 1.92, "centre's_neighbours": [{"atoms": "Si4–N2", "group": "NH(C)(C), which leaves", "length_ang": 1.841, "bond_order": 0.52, "charge": -0.53, "hydrogen_bonds_accepted": 0}, {"atoms": "Si4–O5", "group": "OH", "length_ang": 1.62, "bond_order": 0.8, "charge": -0.89, "hydrogen_bonds_accepted": 0, "angle_from_the_leaving_atom": 109}, {"atoms": "Si4–O6", "group": "OH", "length_ang": 1.607, "bond_order": 0.83, "charge": -0.93, "hydrogen_bonds_accepted": 0, "angle_from_the_leaving_atom": 106}, {"atoms": "Si4–O7", "group": "OH", "length_ang": 1.614, "bond_order": 0.81, "charge": -0.91, "hydrogen_bonds_accepted": 1, "angle_from_the_leaving_atom": 106}]}, {"point": "saddle 1", "what": "Between the two ends of its descents, Si4–O14 forms.", "unstable_mode_per_cm": "154i", "that_mode_mostly_changes": ["Si4–O14"], "free_energy_at_25_C_kJ_per_mol": {"ωB97M-V": -9.0, "PBE0-D3(BJ)": -5.1, "r²SCAN-D4": -15.5, "LC-ωPBE-D3(BJ)": -6.0, "ωB97M-V in C-PCM": -9.8}, "energy_without_thermal_terms_by_ωB97M-V_kJ_per_mol": -91.3, "centre": "Si4", "centre's_charge": 1.86, "centre's_neighbours": [{"atoms": "Si4–N2", "group": "NH(C)(C), which leaves", "length_ang": 1.892, "bond_order": 0.49, "charge": -0.48, "hydrogen_bonds_accepted": 0}, {"atoms": "Si4–O5", "group": "OH", "length_ang": 1.626, "bond_order": 0.79, "charge": -0.92, "hydrogen_bonds_accepted": 0, "angle_from_the_leaving_atom": 96}, {"atoms": "Si4–O6", "group": "OH", "length_ang": 1.635, "bond_order": 0.77, "charge": -0.9, "hydrogen_bonds_accepted": 0, "angle_from_the_leaving_atom": 94}, {"atoms": "Si4–O7", "group": "OH", "length_ang": 1.631, "bond_order": 0.77, "charge": -0.9, "hydrogen_bonds_accepted": 1, "angle_from_the_leaving_atom": 95}, {"atoms": "Si4–O14", "group": "OH₂", "length_ang": 2.297, "bond_order": 0.23, "charge": -0.74, "hydrogen_bonds_accepted": 0, "angle_from_the_leaving_atom": 177}]}, {"point": "intermediate 1", "what": "an adduct", "molecules": "SiC₂H₁₂NO₄⁺ + H₂PO₄⁻ + 3 H₂O", "free_energy_at_25_C_kJ_per_mol": {"ωB97M-V": -12.9, "PBE0-D3(BJ)": -12.1, "r²SCAN-D4": -19.8, "LC-ωPBE-D3(BJ)": -13.1, "ωB97M-V in C-PCM": -5.0}, "energy_without_thermal_terms_by_ωB97M-V_kJ_per_mol": -96.7, "centre": "Si4", "centre's_charge": 1.85, "centre's_neighbours": [{"atoms": "Si4–N2", "group": "NH(C)(C), which leaves", "length_ang": 1.989, "bond_order": 0.43, "charge": -0.48, "hydrogen_bonds_accepted": 0}, {"atoms": "Si4–O5", "group": "OH", "length_ang": 1.669, "bond_order": 0.69, "charge": -0.86, "hydrogen_bonds_accepted": 1, "angle_from_the_leaving_atom": 93}, {"atoms": "Si4–O6", "group": "OH₂", "length_ang": 1.853, "bond_order": 0.45, "charge": -0.72, "hydrogen_bonds_accepted": 0, "angle_from_the_leaving_atom": 177}, {"atoms": "Si4–O7", "group": "OH", "length_ang": 1.656, "bond_order": 0.73, "charge": -0.91, "hydrogen_bonds_accepted": 0, "angle_from_the_leaving_atom": 87}, {"atoms": "Si4–O14", "group": "OH", "length_ang": 1.64, "bond_order": 0.76, "charge": -0.93, "hydrogen_bonds_accepted": 0, "angle_from_the_leaving_atom": 88}]}, {"point": "saddle 2", "what": "Between the two ends of its descents, H23 moves from O5 to O12.", "unstable_mode_per_cm": "604i", "that_mode_mostly_changes": ["O5–H23", "O12–H23"], "free_energy_at_25_C_kJ_per_mol": {"ωB97M-V": -15.9, "PBE0-D3(BJ)": -16.8, "r²SCAN-D4": -27.8, "LC-ωPBE-D3(BJ)": -18.8, "ωB97M-V in C-PCM": -4.4}, "energy_without_thermal_terms_by_ωB97M-V_kJ_per_mol": -90.4, "note": "By ωB97M-V, with the thermal terms, it lies under a neighbouring minimum, and so is no barrier from that side.", "centre": "Si4", "centre's_charge": 1.85, "centre's_neighbours": [{"atoms": "Si4–N2", "group": "NH(C)(C), which leaves", "length_ang": 2.04, "bond_order": 0.4, "charge": -0.47, "hydrogen_bonds_accepted": 0}, {"atoms": "Si4–O5", "group": "OH", "length_ang": 1.795, "bond_order": 0.5, "charge": -0.78, "hydrogen_bonds_accepted": 1, "angle_from_the_leaving_atom": 177}, {"atoms": "Si4–O6", "group": "OH", "length_ang": 1.657, "bond_order": 0.74, "charge": -0.9, "hydrogen_bonds_accepted": 0, "angle_from_the_leaving_atom": 91}, {"atoms": "Si4–O7", "group": "OH", "length_ang": 1.655, "bond_order": 0.72, "charge": -0.91, "hydrogen_bonds_accepted": 1, "angle_from_the_leaving_atom": 86}, {"atoms": "Si4–O14", "group": "OH", "length_ang": 1.671, "bond_order": 0.69, "charge": -0.88, "hydrogen_bonds_accepted": 1, "angle_from_the_leaving_atom": 90}], "other_changing_bonds": [{"atoms": "O5–H23", "length_ang": 1.223, "bond_order": 0.4}, {"atoms": "O12–H23", "length_ang": 1.184, "bond_order": 0.44}]}, {"point": "intermediate 2", "what": "an adduct", "molecules": "SiC₂H₁₁NO₄ + H₃PO₄ + 3 H₂O", "free_energy_at_25_C_kJ_per_mol": {"ωB97M-V": -16.3, "PBE0-D3(BJ)": -16.9, "r²SCAN-D4": -25.2, "LC-ωPBE-D3(BJ)": -17.7, "ωB97M-V in C-PCM": -12.1}, "energy_without_thermal_terms_by_ωB97M-V_kJ_per_mol": -100.0, "centre": "Si4", "centre's_charge": 1.85, "centre's_neighbours": [{"atoms": "Si4–N2", "group": "NH(C)(C), which leaves", "length_ang": 2.04, "bond_order": 0.4, "charge": -0.47, "hydrogen_bonds_accepted": 0}, {"atoms": "Si4–O5", "group": "OH", "length_ang": 1.683, "bond_order": 0.67, "charge": -0.89, "hydrogen_bonds_accepted": 1, "angle_from_the_leaving_atom": 85}, {"atoms": "Si4–O6", "group": "OH", "length_ang": 1.67, "bond_order": 0.69, "charge": -0.88, "hydrogen_bonds_accepted": 1, "angle_from_the_leaving_atom": 85}, {"atoms": "Si4–O7", "group": "OH", "length_ang": 1.662, "bond_order": 0.74, "charge": -0.9, "hydrogen_bonds_accepted": 0, "angle_from_the_leaving_atom": 91}, {"atoms": "Si4–O14", "group": "OH", "length_ang": 1.753, "bond_order": 0.57, "charge": -0.86, "hydrogen_bonds_accepted": 1, "angle_from_the_leaving_atom": 178}]}, {"point": "saddle 3", "what": "Between the two ends of its descents, Si4–N2 breaks and H25 moves from O7 to N2.", "unstable_mode_per_cm": "46i", "that_mode_mostly_changes": ["N2–Si4"], "free_energy_at_25_C_kJ_per_mol": {"ωB97M-V": -4.9, "PBE0-D3(BJ)": -4.6, "r²SCAN-D4": -12.3, "LC-ωPBE-D3(BJ)": -0.5, "ωB97M-V in C-PCM": -1.5}, "energy_without_thermal_terms_by_ωB97M-V_kJ_per_mol": -78.1, "centre": "Si4", "centre's_charge": 1.92, "centre's_neighbours": [{"atoms": "Si4–N2", "group": "NH(C)(C), which leaves", "length_ang": 2.75, "bond_order": 0.12, "charge": -0.51, "hydrogen_bonds_accepted": 0}, {"atoms": "Si4–O5", "group": "OH", "length_ang": 1.67, "bond_order": 0.67, "charge": -0.87, "hydrogen_bonds_accepted": 1, "angle_from_the_leaving_atom": 178}, {"atoms": "Si4–O6", "group": "OH", "length_ang": 1.639, "bond_order": 0.73, "charge": -0.89, "hydrogen_bonds_accepted": 1, "angle_from_the_leaving_atom": 77}, {"atoms": "Si4–O7", "group": "OH", "length_ang": 1.634, "bond_order": 0.77, "charge": -0.89, "hydrogen_bonds_accepted": 0, "angle_from_the_leaving_atom": 79}, {"atoms": "Si4–O14", "group": "OH", "length_ang": 1.648, "bond_order": 0.72, "charge": -0.88, "hydrogen_bonds_accepted": 1, "angle_from_the_leaving_atom": 79}]}, {"point": "the products' complex", "molecules": "SiH₄O₄ + H₂PO₄⁻ + C₂H₈N⁺ + 3 H₂O", "free_energy_at_25_C_kJ_per_mol": {"ωB97M-V": -99.5, "PBE0-D3(BJ)": -105.6, "r²SCAN-D4": -112.4, "LC-ωPBE-D3(BJ)": -100.8, "ωB97M-V in C-PCM": -99.5}, "energy_without_thermal_terms_by_ωB97M-V_kJ_per_mol": -179.8, "centre": "Si4", "centre's_charge": 1.94, "centre's_neighbours": [{"atoms": "Si4–N2", "group": "NH₂(C)(C), which leaves", "length_ang": 3.909, "bond_order": 0, "charge": -0.33, "hydrogen_bonds_accepted": 0}, {"atoms": "Si4–O5", "group": "OH", "length_ang": 1.642, "bond_order": 0.74, "charge": -0.92, "hydrogen_bonds_accepted": 1}, {"atoms": "Si4–O6", "group": "OH", "length_ang": 1.634, "bond_order": 0.75, "charge": -0.93, "hydrogen_bonds_accepted": 1}, {"atoms": "Si4–O7", "group": "OH", "length_ang": 1.639, "bond_order": 0.74, "charge": -0.92, "hydrogen_bonds_accepted": 0}, {"atoms": "Si4–O14", "group": "OH", "length_ang": 1.629, "bond_order": 0.77, "charge": -0.94, "hydrogen_bonds_accepted": 0}]}], "barrier": {"at_25_C_kJ_per_mol": {"ωB97M-V": 17.4, "PBE0-D3(BJ)": 24.5, "r²SCAN-D4": 21.6, "LC-ωPBE-D3(BJ)": 23.4, "ωB97M-V in C-PCM": 20.3}, "range_over_the_methods_kJ_per_mol": 7.1, "that_range_as_percent_of_ωB97M-V's_barrier": 41, "by_ωB97M-V_it_runs": "from the reactants' complex to saddle 3", "its_parts_by_ωB97M-V_kJ_per_mol": {"energy_in_a_vacuum": 81.8, "the_continuum": -61.9, "zero_point_energy": -2.8, "thermal_enthalpy": -1.7, "minus_T_times_entropy": 1.9}, "the_same_rise_by_the_structures'_B3LYP-D4_kJ_per_mol": 32.3}, "rates": [{"celsius": 25, "barrier_by_ωB97M-V_kJ_per_mol": 17.4, "log10_of_the_rate_per_second_with_1_mol_per_L_of_etchant": {"ωB97M-V": 9.7, "PBE0-D3(BJ)": 8.5, "r²SCAN-D4": 9.0, "LC-ωPBE-D3(BJ)": 8.7, "ωB97M-V in C-PCM": 9.2}, "log10_of_the_dilute_rate_constant_from_the_separate_reactants_by_ωB97M-V_L_per_mol_s": "so high that the reactants' meeting would limit it"}, {"celsius": 80, "barrier_by_ωB97M-V_kJ_per_mol": 17.7, "log10_of_the_rate_per_second_with_1_mol_per_L_of_etchant": {"ωB97M-V": 10.3, "PBE0-D3(BJ)": 9.2, "r²SCAN-D4": 9.6, "LC-ωPBE-D3(BJ)": 9.4, "ωB97M-V in C-PCM": 9.8}}, {"celsius": 160, "barrier_by_ωB97M-V_kJ_per_mol": 23.9, "log10_of_the_rate_per_second_with_1_mol_per_L_of_etchant": {"ωB97M-V": 10.1, "PBE0-D3(BJ)": 9.8, "r²SCAN-D4": 10.3, "LC-ωPBE-D3(BJ)": 9.6, "ωB97M-V in C-PCM": 9.7}}], "other_minima": [{"point": "intermediate 3", "what": "an adduct", "molecules": "SiC₂H₁₂PNO₇ + 4 H₂O", "free_energy_at_25_C_kJ_per_mol": {"ωB97M-V": -37.5, "PBE0-D3(BJ)": -33.2, "r²SCAN-D4": -39.3, "LC-ωPBE-D3(BJ)": -36.9, "ωB97M-V in C-PCM": -38.9}, "energy_without_thermal_terms_by_ωB97M-V_kJ_per_mol": -117.3, "centre": "Si4", "centre's_charge": 1.84, "centre's_neighbours": [{"atoms": "Si4–N2", "group": "NH(C)(C), which leaves", "length_ang": 2.008, "bond_order": 0.4, "charge": -0.47, "hydrogen_bonds_accepted": 0}, {"atoms": "Si4–O5", "group": "OH", "length_ang": 1.65, "bond_order": 0.74, "charge": -0.93, "hydrogen_bonds_accepted": 0, "angle_from_the_leaving_atom": 87}, {"atoms": "Si4–O6", "group": "OH", "length_ang": 1.681, "bond_order": 0.67, "charge": -0.89, "hydrogen_bonds_accepted": 1, "angle_from_the_leaving_atom": 86}, {"atoms": "Si4–O7", "group": "OH", "length_ang": 1.646, "bond_order": 0.75, "charge": -0.93, "hydrogen_bonds_accepted": 0, "angle_from_the_leaving_atom": 87}, {"atoms": "Si4–O12", "group": "O(P)", "length_ang": 1.799, "bond_order": 0.5, "charge": -0.98, "hydrogen_bonds_accepted": 0, "angle_from_the_leaving_atom": 175}]}], "ways_into_side_wells": [{"from": "the reactants' complex", "to": "intermediate 3", "point": "saddle 4", "what": "Between the two ends of its descents, Si4–O12 forms.", "unstable_mode_per_cm": "45i", "that_mode_mostly_changes": ["Si4–O12"], "free_energy_at_25_C_kJ_per_mol": {"ωB97M-V": 1.0, "PBE0-D3(BJ)": 2.2, "r²SCAN-D4": -5.4, "LC-ωPBE-D3(BJ)": 2.9, "ωB97M-V in C-PCM": 5.0}, "energy_without_thermal_terms_by_ωB97M-V_kJ_per_mol": -74.1, "centre": "Si4", "centre's_charge": 1.88, "centre's_neighbours": [{"atoms": "Si4–N2", "group": "NH(C)(C), which leaves", "length_ang": 1.859, "bond_order": 0.52, "charge": -0.49, "hydrogen_bonds_accepted": 0}, {"atoms": "Si4–O5", "group": "OH", "length_ang": 1.63, "bond_order": 0.77, "charge": -0.91, "hydrogen_bonds_accepted": 0, "angle_from_the_leaving_atom": 98}, {"atoms": "Si4–O6", "group": "OH", "length_ang": 1.628, "bond_order": 0.77, "charge": -0.89, "hydrogen_bonds_accepted": 1, "angle_from_the_leaving_atom": 99}, {"atoms": "Si4–O7", "group": "OH", "length_ang": 1.604, "bond_order": 0.84, "charge": -0.93, "hydrogen_bonds_accepted": 0, "angle_from_the_leaving_atom": 102}, {"atoms": "Si4–O12", "group": "O(P)", "length_ang": 2.698, "bond_order": 0.1, "charge": -1.08, "hydrogen_bonds_accepted": 0, "angle_from_the_leaving_atom": 169}]}], "net_reaction": {"about": "That bond's reaction with the neutral reagent, between separate molecules in the continuum with no explicit water, each at 1 mol/L but for water, which is pure. Against eight measured equilibria, ωB97M-V's net reactions are 28 kJ/mol (109%) too favourable for the four in which HF replaces a borate's OH, and 6 (47%) off on average for the rest.", "smiles": "CN(C)[Si](O)(O)O + O >> CNC + O[Si](O)(O)O", "free_energy_at_25_C_kJ_per_mol": {"ωB97M-V": -62.7, "PBE0-D3(BJ)": -60.9, "r²SCAN-D4": -66.4, "LC-ωPBE-D3(BJ)": -58.7, "CCSD(T)": -62.4, "ωB97M-V in C-PCM": -57.0}, "energy_without_thermal_terms_by_ωB97M-V_kJ_per_mol": -49.9}, "other_saddles_or_held_points": {"about": "These are the structures' own B3LYP-D4 energies, with no thermal terms, above the reactants' complex. None is on the paths above.", "list": [{"between": ["the products' complex", "intermediate 1"], "is_a_saddle": true, "energy_kJ_per_mol": 54.0, "changing_bonds_ang": ["N–Si 2.40", "O–H 1.43", "O–H 1.39", "O–H 1.06", "O–H 1.08"]}]}, "starts_in_the_search": 11038, "series": ["Si(OH)₃ bound to N, in which what changes is the group that leaves", "Si(OH)₃–N(CH₃)₂ with each etchant"], "structures_ang": {"the separate cluster": ["C -0.734 -1.609 0.202", "N -0.436 -0.232 -0.171", "C -1.621 0.531 -0.548", "Si 1.054 0.529 0.104", "O 1.184 1.485 1.444", "O 1.303 1.565 -1.148", "O 2.243 -0.597 0.274", "H 0.183 -2.155 0.464", "H -1.419 -1.657 1.071", "H -1.221 -2.142 -0.635", "H -2.350 0.585 0.283", "H -2.131 0.061 -1.409", "H -1.355 1.558 -0.833", "H 1.069 1.070 2.311", "H 1.915 2.305 -1.016", "H 2.316 -1.298 -0.391"], "the reactants' complex": ["C 1.091 0.307 3.011", "N 1.477 -0.187 1.653", "C 2.941 -0.483 1.576", "Si 0.422 -1.560 1.027", "O 0.715 -2.882 1.918", "O 0.941 -1.878 -0.460", "O -1.104 -1.058 1.180", "O -2.593 1.626 -1.932", "O -0.125 2.474 -2.423", "P 0.920 1.530 -1.683", "O 0.729 0.100 -2.131", "O 2.319 2.103 -2.211", "O 0.904 1.774 -0.197", "O -2.729 -2.409 -0.691", "O -1.690 1.417 0.697", "O -1.840 -0.787 -2.772", "H 1.716 1.174 3.259", "H 0.036 0.599 3.007", "H 1.257 -0.490 3.748", "H 3.494 0.422 1.858", "H 3.184 -1.299 2.267", "H 3.197 -0.771 0.550", "H 0.312 -2.983 2.794", "H 0.889 -1.137 -1.145", "H -1.380 -0.094 0.987", "H -3.368 2.014 -2.365", "H -2.475 0.707 -2.304", "H -1.086 2.224 -2.268", "H -2.131 -1.401 -2.058", "H 2.496 1.927 -3.150", "H -3.677 -2.288 -0.527", "H -2.281 -1.960 0.057", "H -2.176 1.496 -0.154", "H 1.303 0.605 0.977", "H -0.780 1.718 0.464", "H -0.908 -0.552 -2.559"], "saddle 1": ["C 1.602 -2.275 2.759", "N 0.366 -1.745 2.109", "C -0.828 -1.969 2.979", "Si 0.536 0.031 1.479", "O 1.852 -0.239 0.564", "O 0.699 0.672 2.975", "O -0.915 0.050 0.733", "O -1.085 -1.471 -1.643", "O -0.281 1.779 -2.778", "P 1.086 1.149 -2.685", "O 0.983 -0.426 -2.854", "O 1.994 1.572 -3.938", "O 1.910 1.501 -1.469", "O 0.769 2.221 0.827", "O -2.456 0.206 -3.347", "O -1.678 2.265 -0.520", "H 1.450 -3.334 3.005", "H 1.792 -1.706 3.676", "H 2.447 -2.170 2.071", "H -0.912 -3.041 3.200", "H -0.697 -1.408 3.912", "H -1.727 -1.624 2.458", "H 1.990 0.340 -0.231", "H 0.883 1.622 3.014", "H -1.262 0.877 0.294", "H -1.744 -0.971 -2.181", "H 0.209 -0.858 -2.359", "H -3.235 0.671 -3.006", "H -1.216 2.136 -1.390", "H 1.560 1.457 -4.800", "H -0.098 2.631 0.643", "H 1.202 2.169 -0.065", "H -1.094 -1.030 -0.766", "H 0.218 -2.310 1.263", "H -1.703 0.832 -3.211", "H -2.616 2.400 -0.720"], "intermediate 1": ["C -3.072 -0.051 1.633", "N -1.925 0.757 2.131", "C -1.791 0.610 3.606", "Si -0.242 0.565 1.087", "O -0.078 -1.049 1.484", "O 1.382 0.401 0.211", "O 0.379 1.770 2.038", "O 2.402 0.426 -3.107", "O -0.080 -2.309 -2.434", "P 1.162 -2.758 -1.529", "O 2.061 -1.549 -1.314", "O 0.527 -3.156 -0.112", "O 1.759 -3.990 -2.115", "O -1.080 0.997 -0.255", "O -0.285 0.344 -2.768", "O 2.302 2.376 -1.219", "H -3.201 0.118 0.560", "H -2.878 -1.117 1.816", "H -3.985 0.238 2.171", "H -2.743 0.871 4.089", "H -0.997 1.270 3.970", "H -1.544 -0.431 3.852", "H 0.303 -2.375 0.460", "H 1.731 1.210 -0.286", "H 1.323 1.961 1.942", "H 2.406 -0.390 -2.540", "H 2.902 0.218 -3.910", "H -0.204 -1.323 -2.532", "H 1.617 -0.413 -0.363", "H -0.715 -1.460 2.084", "H -0.704 0.819 -1.150", "H -2.171 1.738 1.961", "H -0.863 0.652 -3.482", "H 0.644 0.521 -3.059", "H 3.164 2.698 -0.914", "H 2.493 1.811 -2.006"], "saddle 2": ["C -0.612 2.677 1.684", "N -0.004 1.322 1.737", "C 0.300 0.949 3.144", "Si -0.972 -0.125 0.673", "O -1.800 -1.455 -0.201", "O -2.325 0.036 1.616", "O 0.338 -1.075 1.020", "O 0.701 -3.594 0.082", "O -0.776 -0.248 -3.145", "P -0.119 -1.692 -3.234", "O 1.437 -1.519 -3.006", "O -0.690 -2.517 -2.052", "O -0.350 -2.276 -4.578", "O -0.833 0.788 -0.719", "O 1.412 2.276 -1.177", "O 2.329 -0.364 -0.849", "H -0.810 2.965 0.647", "H -1.557 2.679 2.245", "H 0.068 3.408 2.144", "H 0.825 -0.012 3.162", "H -0.636 0.866 3.712", "H 0.928 1.725 3.606", "H -1.267 -1.979 -1.169", "H 2.142 0.592 -0.971", "H 0.347 -2.029 0.753", "H 1.743 -1.079 -2.142", "H 0.169 -4.317 0.449", "H -0.830 0.145 -2.220", "H -2.393 0.746 2.267", "H -2.746 -1.330 -0.368", "H -0.093 1.432 -0.817", "H 0.903 1.390 1.264", "H 1.685 2.994 -0.583", "H 1.456 2.651 -2.071", "H 1.736 -0.632 -0.113", "H 0.291 -3.394 -0.789"], "intermediate 2": ["C -1.846 2.240 2.088", "N -0.638 1.496 1.648", "C 0.490 1.746 2.581", "Si -0.948 -0.461 1.162", "O -2.025 0.151 0.023", "O 0.654 -0.456 0.690", "O -1.439 -0.800 2.713", "O 3.304 -0.614 -2.083", "O 0.041 -1.411 -3.337", "P 0.380 -2.688 -2.483", "O 1.440 -2.255 -1.391", "O -0.871 -3.097 -1.636", "O 0.818 -3.781 -3.383", "O -1.167 -2.134 0.690", "O -0.554 0.859 -2.273", "O 1.828 1.366 -0.942", "H -2.662 2.074 1.378", "H -2.152 1.892 3.085", "H -1.620 3.314 2.150", "H 0.643 2.829 2.700", "H 1.403 1.287 2.190", "H 0.256 1.312 3.563", "H -0.993 -2.677 -0.699", "H 1.470 0.792 -0.219", "H -1.535 -0.093 3.364", "H 3.372 -0.499 -3.044", "H 2.201 -1.655 -1.719", "H -0.202 -0.538 -2.859", "H 0.926 -1.235 0.167", "H -2.555 -0.535 -0.409", "H -1.844 -2.623 1.178", "H -0.366 1.904 0.747", "H -1.130 0.699 -1.492", "H 0.285 1.199 -1.887", "H 2.149 2.175 -0.516", "H 2.888 0.218 -1.744"], "saddle 3": ["C -1.589 2.606 2.425", "N -0.510 1.770 1.893", "C 0.623 1.670 2.815", "Si -1.179 -0.712 0.915", "O -1.542 -2.222 0.301", "O 0.427 -0.607 0.604", "O -1.620 -0.861 2.481", "O 3.233 -0.387 -2.079", "O 0.132 -1.891 -3.371", "P 0.750 -2.981 -2.427", "O 1.606 -2.220 -1.335", "O -0.393 -3.650 -1.577", "O 1.480 -3.997 -3.214", "O -2.125 0.250 -0.032", "O -0.744 0.372 -2.530", "O 1.415 1.359 -1.078", "H -2.387 2.723 1.677", "H -2.027 2.129 3.317", "H -1.241 3.615 2.719", "H 1.010 2.662 3.118", "H 1.436 1.102 2.346", "H 0.312 1.137 3.729", "H -0.833 -3.077 -0.875", "H 1.109 0.793 -0.332", "H -1.546 -0.078 3.043", "H 3.309 -0.312 -3.044", "H 2.287 -1.535 -1.688", "H -0.229 -1.018 -2.967", "H 0.816 -1.283 0.003", "H -2.461 -2.523 0.367", "H -2.225 1.182 0.206", "H -0.178 2.190 1.023", "H -1.374 0.306 -1.782", "H 0.023 0.853 -2.143", "H 1.546 2.247 -0.712", "H 2.685 0.386 -1.793"], "the products' complex": ["C -1.910 2.287 1.335", "N -2.022 1.011 0.592", "C -3.403 0.492 0.447", "Si 1.057 1.226 -1.807", "O 2.237 0.088 -1.903", "O -0.411 0.509 -1.754", "O 0.985 2.195 -3.127", "O 1.524 0.906 1.854", "O -0.377 -0.984 1.597", "P -0.140 -2.160 0.680", "O 1.339 -2.706 0.849", "O -1.020 -3.418 1.141", "O -0.480 -1.945 -0.774", "O 1.367 2.181 -0.525", "O 3.173 -0.877 0.534", "O 1.395 -2.321 -2.703", "H -2.498 3.057 0.820", "H -0.855 2.581 1.371", "H -2.295 2.140 2.353", "H -4.011 1.228 -0.094", "H -3.365 -0.450 -0.113", "H -3.824 0.319 1.446", "H 1.998 -0.800 -2.293", "H -0.457 -0.430 -1.408", "H 2.070 -2.010 0.719", "H 0.794 0.232 1.854", "H 1.475 1.374 2.700", "H -1.430 0.276 1.052", "H -1.595 1.110 -0.347", "H -0.947 -3.629 2.087", "H 1.436 1.764 0.373", "H 1.692 2.842 -3.268", "H 2.965 -0.521 -0.360", "H 2.807 -0.195 1.139", "H 2.021 -3.025 -2.477", "H 0.705 -2.346 -1.993"], "intermediate 3": ["C 0.816 -2.470 -1.907", "N 1.391 -1.102 -1.942", "C 1.456 -0.613 -3.341", "Si 0.571 0.186 -0.637", "O 1.012 -0.881 0.541", "O -0.867 -0.047 -1.475", "O 1.688 1.287 -1.134", "O -2.594 -0.648 2.218", "O -2.033 1.940 2.124", "P -0.540 2.213 1.677", "O 0.403 1.735 2.858", "O -0.285 1.325 0.460", "O -0.341 3.672 1.459", "O -2.429 -1.960 -0.140", "O 1.585 3.937 -0.450", "O -0.047 -0.841 3.116", "H -0.215 -2.435 -2.280", "H 1.407 -3.140 -2.549", "H 0.820 -2.847 -0.879", "H 0.436 -0.503 -3.730", "H 1.963 0.357 -3.369", "H 2.004 -1.336 -3.964", "H 0.650 -0.803 1.447", "H -1.539 0.613 -1.247", "H 1.618 2.222 -0.823", "H -3.411 -0.911 2.669", "H -2.577 -1.143 1.353", "H -2.297 0.969 2.141", "H 0.185 -1.432 3.847", "H -1.021 -0.918 2.963", "H 0.906 3.952 0.270", "H -1.849 -1.393 -0.694", "H 0.303 0.762 3.082", "H 2.358 -1.182 -1.612", "H 2.409 4.218 -0.024", "H -1.935 -2.787 -0.028"], "saddle 4": ["C 0.669 -0.681 -3.549", "N 1.260 -1.196 -2.273", "C 2.708 -1.541 -2.454", "Si 0.952 -0.083 -0.817", "O 1.575 -1.036 0.348", "O -0.674 -0.009 -0.882", "O 1.766 1.234 -1.235", "O -2.665 -1.022 2.137", "O -1.857 1.327 1.200", "P -0.558 1.963 1.928", "O -0.875 1.892 3.486", "O 0.629 1.103 1.584", "O -0.500 3.406 1.523", "O 1.124 3.690 -0.598", "O -1.953 -2.397 -0.087", "O -0.955 -0.639 4.254", "H 1.170 0.258 -3.816", "H 0.829 -1.428 -4.336", "H -0.403 -0.508 -3.407", "H 3.261 -0.625 -2.693", "H 3.093 -1.984 -1.529", "H 2.796 -2.258 -3.280", "H 1.434 -0.622 1.223", "H -1.162 0.530 -0.213", "H 1.513 2.169 -0.953", "H -3.614 -1.104 2.320", "H -2.479 -1.615 1.361", "H -2.195 0.468 1.602", "H -1.397 -0.804 5.100", "H -1.594 -0.931 3.561", "H -1.546 -1.618 -0.523", "H 1.905 4.189 -0.316", "H -0.876 0.955 3.854", "H 0.775 -2.079 -2.062", "H -2.689 -2.655 -0.663", "H 0.532 3.650 0.203"]}, "run_times": ["search by a learned potential (OrbMol-v2) plus a model of solvation (36 atoms): 994 s on 32 vCPUs (Intel Xeon).", "convergence of saddles, with the descents to their ends, by B3LYP-D4 in C-PCM water, in PySCF, 7 runs (36 atoms): 161 to 1,792 s each on 16 vCPUs (AMD EPYC, Intel Xeon).", "relaxation of the lowest candidates by B3LYP-D4 in C-PCM water, in PySCF, 6 runs (36 atoms): 68 to 868 s each on 16 vCPUs (AMD EPYC, Intel Xeon).", "vibrations by B3LYP-D4 in C-PCM water, in PySCF, 9 runs (36 atoms): 1,121 to 1,660 s each on 32 vCPUs (AMD EPYC, Intel Xeon).", "def2-TZVPD single points in PySCF, in four functionals in SMD water, and in ωB97M-V also in C-PCM and a vacuum, 10 runs (36 atoms): 1,106 to 2,036 s each on 8 vCPUs (AMD EPYC, Intel Xeon).", "search by a learned potential (OrbMol-v2) plus a model of solvation, 4 runs (16 to 20 atoms): 71 to 636 s each on 16 vCPUs (AMD EPYC, Intel Xeon).", "relaxation of the lowest candidates by B3LYP-D4 in C-PCM water, in PySCF, 5 runs (3 to 16 atoms): 17 to 198 s each on 4 vCPUs (AMD EPYC).", "vibrations by B3LYP-D4 in C-PCM water, in PySCF, 4 runs (16 to 20 atoms): 126 to 352 s each on 16 vCPUs (AMD EPYC, Intel Xeon).", "def2-TZVPD single points in PySCF, in four functionals in SMD water, and in ωB97M-V also in C-PCM and a vacuum, 7 runs (3 to 20 atoms): 18 to 464 s each on 4 vCPUs (AMD EPYC, Intel Xeon).", "relaxation of the lowest candidates by B3LYP-D4 in C-PCM water, in PySCF, 2 runs (20 atoms): 146 to 182 s each on 8 vCPUs (AMD EPYC).", "search by a learned potential (OrbMol-v2) plus a model of solvation, 3 runs (3 to 10 atoms): 10 to 208 s each on 4 vCPUs (AMD EPYC).", "vibrations by B3LYP-D4 in C-PCM water, in PySCF, 3 runs (3 to 10 atoms): 7 to 62 s each on 4 vCPUs (AMD EPYC)."]}